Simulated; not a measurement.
{"formula": "YPd3S4", "space_group": "Pm-3n", "property": "phonon-limited electrical resistivity", "method": {"name": "Harmonic phonons and their coupling to the electrons by linear response in r²SCAN, without spin–orbit coupling, and then the Boltzmann equation, whose result our own script scales to the converged plasma energy", "program": "dft", "known_error": "In our tests it gave 0.35 to 1.6 times the measured resistivities of 37 compounds, and typically 0.85 times."}, "notes": ["The mesh of phonons stands for a supercell 12 Å wide. The electrons' smearing of 0.4 eV, with which the phonons were calculated, can hide a weak charge-density wave. For the sums over the Fermi surface, the phonons and their coupling were interpolated onto a much denser mesh.", "The wire is a square one along an edge of the cubic cell, whose walls scatter every electron diffusely. Wires in other directions may differ: in our two tests on cubic metals, they gave up to 7% more in NiAl, and about twice as much in ReO₃.", "In our tests on 20 superconductors, λ in r²SCAN was typically 1.5 times the value inferred from experiment."], "caution": "Some of these results are doubtful; see the notes after them.", "structure": {"cell": {"a": 6.672}, "sites": [["Y", "2a", 0, 0, 0], ["Pd", "6c", 0.25, 0, 0.5], ["S", "8e", 0.25, 0.25, 0.25]], "relaxed_in": "r²SCAN", "starting_structure": "a calculated one from the Materials Project"}, "values": {"resistivity_300K_microohm_cm": 97, "resistivity_rise_300K_percent_per_K": 0.36, "resistivity_77K_microohm_cm": 17, "resistivity_of_8nm_wire_along_best_of_three_axes_300K_microohm_cm": 120, "current_weighted_mean_free_path_300K_nm": 4.1, "drude_lifetime_300K_fs": 7.8, "electronic_thermal_conductivity_by_wiedemann_franz_300K_W_per_m_K": 7.6, "plasma_energy_eV": 2.5, "root_mean_square_fermi_speed_1e6_m_per_s": 0.28, "states_of_both_spins_at_fermi_level_per_eV_per_atom": 0.58, "electron_phonon_coupling_lambda": 0.61, "transport_electron_phonon_coupling": 0.68, "phonon_energy_below_which_half_of_the_transport_coupling_lies_meV": 11, "phonon_energy_below_which_half_of_the_resistivity_at_77K_lies_meV": 9.6}, "ground_state": {"method": "r²SCAN", "program": "dft", "energy_above_hull_meV_per_atom": 4, "magnetic_order": "none"}, "notes_on_the_results": {"notes": ["The density of states is averaged over much less than 0.1 eV, and a mean over that range differs from it.", "In μΩ cm, the resistivity is 1207 times the transport coupling, λ_tr, over the square of the plasma energy in eV, times 0.95 for how fully 300 K excites the phonons, and times 0.80 for the rest: the current favours the states that scatter least, and the bands change within kT of the Fermi level. The rise with temperature and the value at 77 K are by Ziman's formula, which at 77 K lay 10 to 80% above the full Boltzmann equation in our tests.", "The mean free path isn't scaled to the converged plasma energy, and its convergence with the mesh for the Fermi surface wasn't checked. With an eighth of the points on the mesh for the Fermi surface, the resistivity comes out 11% lower, and the wire's differs by 7%. That is usually mostly the coarser mesh's own error, and no error bar. The full mesh's density of states is within 3% of the converged one. The phonons' own mesh wasn't refined. At q = (0.5, 0, 0) and q = (0.5, 0.5, 0.5) in the reciprocal axes of the cell that is given, where a distortion would double the primitive cell, the phonons are merely interpolated, so an instability there could be missed.", "The Fermi level lies on a narrow peak, where the density of states is 100% above its mean over about 0.2 eV either way. The smeared phonons don't feel that peak, and scattering would wash it out, so λ may be too high. Spin fluctuations are left out, and if they are strong here they would add to the resistivity."]}, "run_times": {"this_property": ["r²SCAN single point, 2 runs (16 atoms): 4 s (32 k-points) and 15 s (500 k-points) on 4 vCPUs.", "r²SCAN relaxation (16 atoms, 128 k-points, 2 steps): 18 s on 4 vCPUs (Intel Xeon Platinum 8488C).", "r²SCAN DFPT electron–phonon coupling with its ground state, Boltzmann resistivity and Eliashberg equations (16 atoms, 108 k-points, 4-point q-mesh, 2,048-point fine k- and q-mesh): 23 min on 60 vCPUs (AMD EPYC).", "Together these used 23 vCPU-hours."]}}